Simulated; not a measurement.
{"formula": "ScRh6Ge4", "space_group": "P-6m2", "property": "electric field gradients and quadrupole couplings", "method": {"name": "r²SCAN", "program": "dft", "known_error": "In our tests on 74 crystals, 83 quadrupole couplings of various elements lay typically 10% from the measured ones, and within 25% four times in five, though small ones can be far off."}, "notes": ["The gradients are for atoms at rest. Vzz is the tensor's principal value of largest size. A coupling is the size of eQVzz/h, for the isotope's tabulated quadrupole moment Q (Stone, IAEA, INDC(NDS)-0833, 2021). A site's number counts its element's sites in the structure's order."], "structure": {"cell": {"a": 7.16, "c": 3.732}, "sites": [["Sc", "1a", 0, 0, 0], ["Rh", "3j", 0.5337, 0.4663, 0], ["Rh", "3k", 0.1962, 0.8038, 0.5], ["Ge", "1c", "1/3", "2/3", 0], ["Ge", "3k", 0.8058, 0.1942, 0.5]], "relaxed_in": "r²SCAN", "starting_structure": "a calculated one, made by putting other elements into a structure from the Materials Project or the Crystallography Open Database and relaxing it with the learned potential PET-OMat"}, "values": {"sites": {"Sc": {"Vzz_1e21_V_per_m2": -1.75, "asymmetry": 0.0, "Vzz_axis": "along c", "isotope": "45Sc", "quadrupole_coupling_size_MHz": 9.34, "highest_NQR_line_MHz": 2.0}, "Rh1": {"Vzz_1e21_V_per_m2": 5.82, "asymmetry": 0.66}, "Rh2": {"Vzz_1e21_V_per_m2": -5.94, "asymmetry": 0.66}, "Ge1": {"Vzz_1e21_V_per_m2": 1.78, "asymmetry": 0.0, "isotope": "73Ge", "quadrupole_coupling_size_MHz": 8.46, "highest_NQR_line_MHz": 1.41}, "Ge2": {"Vzz_1e21_V_per_m2": 8.41, "asymmetry": 0.69, "isotope": "73Ge", "quadrupole_coupling_size_MHz": 39.8, "highest_NQR_line_MHz": 6.38}}}, "ground_state": {"method": "r²SCAN", "program": "dft", "energy_above_hull_meV_per_atom": 0, "magnetic_order": "none"}, "notes_on_the_results": {"notes": ["At Rh1, Rh2, Ge1 and Ge2, a coarser mesh of k-points may change the gradient by up to a quarter, or by 0.04 × 10²¹ V/m² where it is small."]}, "run_times": {"this_property": ["r²SCAN single point with electric field gradients, 2 runs (11 atoms): 30 s (637 k-points) and 49 s (1,377 k-points) on 4 vCPUs (AMD EPYC)."]}}